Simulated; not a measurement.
{"formula": "HgIn4P4S", "space_group": "R3m", "property": "Seebeck coefficient against doping and temperature", "of": {"carriers": "electrons"}, "method": {"name": "Boltzmann equation at a constant relaxation time, on r²SCAN's bands with spin–orbit coupling and without rVV10", "program": "The DFT code and BoltzTraP2 26.3.1", "known_error": "In our tests on 18 doped crystals with gaps under 1 eV in r²SCAN, it missed 76 measured coefficients by 24 μV/K in the median, and nine in ten by under 100. Our checks add no k-points between the lines that a note describes, so a value can occasionally be off by several times what they show, above all where many bands cross near an edge, as in a supercell."}, "notes": ["Each mass is that of one parabolic band with as many electrons and the same conductivity or Seebeck coefficient. Those are of the electrons alone, and count the undoped crystal's own among them.", "The values without an axis are for grains of all orientations side by side.", "While one sign of carrier conducts, the coefficient depends on how the relaxation time changes with energy, and not on its length. The second set of values has scattering in proportion to the density of states, which in doped crystals missed measurements by more, nearly always falling short, and sometimes had the wrong sign.", "The highest power factor is sought among the dopings of 10¹⁷ to 10²¹ per cm³ that give the coefficient the carriers' own sign, and leave the Fermi level within 0.5 eV of the gap.", "Doping only moves the Fermi level in the static crystal's bands, which is crude at 10²¹ per cm³. Phonon drag and polarons are left out, and whether the crystal can be so doped or so heated isn't calculated.", "The remaining notes are on the crystal's structure and ground state.", "Without spin–orbit coupling, a narrow gap in r²SCAN+rVV10 of a compound of Sb, Te, Hg or Tl can be too wide as well as too narrow."], "caution": "Some of these results are doubtful; see the notes after them.", "structure": {"cell": {"a": 4.158, "c": 51.099}, "sites": [["Hg", "3a", 0, 0, 0], ["In", "3a", 0, 0, 0.1974], ["In", "3a", 0, 0, 0.3976], ["In", "3a", 0, 0, 0.5969], ["In", "3a", 0, 0, 0.7975], ["P", "3a", 0, 0, 0.0481], ["P", "3a", 0, 0, 0.2474], ["P", "3a", 0, 0, 0.4477], ["P", "3a", 0, 0, 0.8475], ["S", "3a", 0, 0, 0.6455]], "relaxed_in": "r²SCAN+rVV10", "starting_structure": "a calculated one, made by putting other elements into a structure from the Materials Project or the Crystallography Open Database and relaxing it with the learned potential PET-OMat"}, "values": {"net_doping_per_cm3": [1e+18, 1e+19, 1e+20, 1e+21], "seebeck_coefficient_microvolt_per_K": {"300 K": [-181, -59, null, null], "600 K": [-272, -113, null, null], "900 K": [-326, -158, null, null]}, "seebeck_coefficient_with_scattering_by_density_of_states_microvolt_per_K": {"300 K": [-130, -22, null, null], "600 K": [-208, -54, null, null], "900 K": [-258, -88, null, null]}, "seebeck_coefficient_by_axis_microvolt_per_K": {"a": {"300 K": [-180, -58, null, null], "600 K": [-271, -112, null, null], "900 K": [-323, -158, null, null]}, "c": {"300 K": [-183, -60, null, null], "600 K": [-274, -115, null, null], "900 K": [-331, -160, null, null]}}, "conductivity_over_relaxation_time_1e18_per_ohm_m_s": {"300 K": [0.31, 2.4, null, null], "600 K": [0.27, 2.3, null, null], "900 K": [0.24, 2.1, null, null]}, "conductivity_over_relaxation_time_by_axis_1e18_per_ohm_m_s": {"a": {"300 K": [0.3, 2.3, null, null], "600 K": [0.26, 2.1, null, null], "900 K": [0.23, 1.9, null, null]}, "c": {"300 K": [0.33, 2.6, null, null], "600 K": [0.29, 2.5, null, null], "900 K": [0.26, 2.3, null, null]}}, "undoped_seebeck_coefficient_microvolt_per_K": {"600 K": -500, "900 K": -324}, "undoped_seebeck_coefficient_with_scattering_by_density_of_states_microvolt_per_K": {"600 K": -629, "900 K": -409}, "undoped_seebeck_coefficient_by_axis_microvolt_per_K": {"a": {"600 K": -432, "900 K": -277}, "c": {"600 K": -640, "900 K": -419}}, "undoped_conductivity_over_relaxation_time_1e18_per_ohm_m_s": {"600 K": 0.002, "900 K": 0.044}, "undoped_conductivity_over_relaxation_time_by_axis_1e18_per_ohm_m_s": {"a": {"600 K": 0.002, "900 K": 0.044}, "c": {"600 K": 0.002, "900 K": 0.045}}, "undoped_carriers_of_each_sign_per_cm3": {"600 K": 6500000000000000.0, "900 K": 1.6e+17}, "fermi_level_above_the_conduction_band_bottom_eV": {"300 K": [0.03, 0.17, null, null], "600 K": [-0.02, 0.16, null, null], "900 K": [-0.1, 0.12, null, null]}, "conductivity_mass_in_electron_masses": {"300 K": [0.092, 0.12, null, null], "600 K": [0.1, 0.13, null, null], "900 K": [0.12, 0.14, null, null]}, "seebeck_mass_in_electron_masses": {"300 K": [0.081, 0.093, null, null], "600 K": [0.088, 0.097, null, null], "900 K": [0.095, 0.1, null, null]}, "highest_power_factor_over_relaxation_time_1e10_W_per_m_K2_s": {"300 K": 1.1, "600 K": 2.9, "900 K": 5.2}, "doping_at_that_power_factor_per_cm3": {"300 K": 2e+18, "600 K": 7e+18, "900 K": 1e+19}, "seebeck_coefficient_at_that_power_factor_microvolt_per_K": {"300 K": -132, "600 K": -136, "900 K": -135}, "gap_of_these_bands_eV": 0.76}, "ground_state": {"method": "r²SCAN+rVV10", "program": "dft", "energy_above_hull_meV_per_atom": 26, "magnetic_order": "none"}, "notes_on_the_results": {"notes": ["The bands have a gap of 0.76 eV, against a gap of 0.80 eV without spin–orbit coupling.", "The sums count the calculated bands' states within 1.2 eV of the band edges, with BoltzTraP2's limit on the Fermi function's argument (fd._FD_XMAX) set to 60. For the second set, our script finds the mean squared velocity at each energy in bins of 0.005 meV, on up to eight randomly shifted k-meshes.", "BoltzTraP2 interpolated the bands from 824 k-points that symmetry leaves distinct, and misses further points near the edges by about 1 meV. The crystal's lattice planes lie up to 17.0 Å apart, so each k-point near a band edge was put on a line of 16 across the zone, at right angles to those planes. As a check, the sums were repeated with lines of half as many, and with a Fourier series that is smoother from one line to the next, each time with other random shifts. That changes the given tables of Seebeck coefficients and conductivities by 1% or less, with a coefficient's size taken as at least 86 μV/K and at most 500.", "The undoped values hang on the gap, and the coefficient above all on the assumption that electrons and holes have the same relaxation time. At 600 K they hold only for a perfect crystal, since a real one's defects can outnumber so few carriers. At 300 K so few carriers cross the gap that they aren't given.", "A null Seebeck coefficient at one doping is where the Fermi level would lie over 0.5 eV beyond the gap, which wasn't calculated."]}, "run_times": {"this_property": ["r²SCAN single point, 2 runs (10 atoms): 12 s (49 k-points) and 19 s (196 k-points) on 4 vCPUs (AMD EPYC).", "r²SCAN single point with band energies, 2 runs (10 atoms, 121 k-points): 11 s (bands at 3 k-points) and 28 s (bands at 72 k-points) on 4 vCPUs (AMD EPYC).", "r²SCAN+SOC single point with band energies, 7 runs (10 atoms, 100 k-points): from 16 s (bands at 12 k-points) to 2.6 min (bands at 237 k-points) on 16 vCPUs, summing to 8.2 min.", "BoltzTraP2, band interpolation and Boltzmann transport, 3 runs (10 atoms, 28 bands): from 54 s (424 irreducible k-points) to 84 s (824 irreducible k-points) on 4 vCPUs (Intel Xeon), summing to 3.3 min.", "Together these used 2.5 vCPU-hours."]}}